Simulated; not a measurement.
{"material": "amorphous SiO₂/largely crystalline HfO₂ with an oxide layer of 75% La and 25% B", "family": "dipole layers between amorphous silica and largely crystalline hafnia", "design": {"dopant": "B", "codopant": "La", "share": 75}, "added_cations_1e14_per_cm2": {"B": 1.81, "La": 5.44}, "method": "Learned potentials made this structure. NEP89 quenched the two films, and PET-MAD relaxed them, and then, with every mass set to 25 u, melted the middle of the stack at 5000 K, held it at 3200 K for 4.5 ps, cooled it to 1400 K in 9 ps and then to 100 K, and relaxed it. r²SCAN at 500 eV (PAW, Γ point, dipole correction) then relaxed it for up to 12 steps, towards 0.12 eV/Å. Atoms tagged 0 stayed where the potentials put them, and those tagged 2 moved as one body. The undoped stacks' and crystalline oxides' values were calculated beforehand in the DFT code, with the same PAW files. A threshold shift is the vacuum step of a blank, which is the same stack with a layer of HfO₂, less this stack's.", "check_against_measurements": "This method missed its check: for six elements, differences between mean shifts were 0.32 V off, where 0.25 was allowed and predicting no change gives 0.44. That supports a large change's direction, and not its size. The other quantities are unchecked.", "limits": "There is no silicon channel, gate metal or fixed charge, and the layer was put at the interface by hand. The potentials have no explicit long-range electrostatics. PET-MAD's energies favour large dipoles more than r²SCAN's do, so it probably exaggerates differences between layers. The slab's free faces can set its gap. The melt's height is fixed by an assumed volume for each oxide, which the added thickness mostly repeats.", "note": "This is one small glass. Its step scatters from glass to glass by 0.6 to 1.2 V, depending on the layer, so only the mean of many is a prediction. A state's shares are as the DFT code divides it among the atoms, and another division would give other shares.", "zero_of_the_shifts": "The blank only adds HfO₂ to HfO₂, which should shift nothing, yet its vacuum step lies 0.26 ± 0.05 V from that of the stack with no layer, for an unknown cause. So the zero of these shifts is unsure by about that much, and those from the blank were mostly more negative than the measured ones.", "threshold_shift_of_all_cells_V": {"mean": -0.609, "standard_error": 0.068, "cells": 127, "mean_from_the_stack_with_no_layer": -0.345}, "r2SCAN": {"vacuum_step_hafnia_less_silica_eV": -0.22, "slab_gap_eV": 3.669, "highest_filled_state_shares": {"O": 0.95, "Si": 0.0, "Hf": 0.05, "La": 0.0, "B": 0.0}, "lowest_empty_state_shares": {"O": 0.42, "Si": 0.01, "Hf": 0.11, "La": 0.46, "B": 0.01}, "threshold_shift_V": -0.95, "largest_force_left_eV_per_angstrom": 0.148, "dopants": {"B": {"effective_coordination_number": 2.99, "oxygen_bond_angstrom": 1.371, "share_of_its_oxygens_on_Si": 0.17, "share_of_its_oxygens_on_Hf": 0.67}, "La": {"effective_coordination_number": 5.4, "oxygen_bond_angstrom": 2.417, "share_of_its_oxygens_on_Si": 0.35, "share_of_its_oxygens_on_Hf": 0.62}}, "Si_O_Si_bridges": 44, "oxygens_on_one_Si": 8, "O_O_bonds": 0}, "structure_from_the_learned_potentials": {"cell_angstrom": [10.5, 10.5, 29.0], "elements": "O O O O O Si Si O O O O O O O Si O O Si O O O Si Si Si Si O O Si O O O Si O Si O O O O O O O Si O O O Si O Si O O Si Si O O Si O Si O O Si Si O O O Si O Si O O Si O Si Hf Hf Hf Hf Hf O O O O Hf O O Hf O Hf Hf Hf O O O O Hf O Hf O O O O O O O O O O O O O O O Hf Hf O Hf O Hf O O O Hf O Hf O O O O Hf O Hf O Hf Hf Hf O O O O O O O O O Hf La O O La O O O O O O La B La O La O O B La O", "tags": "11101111001111100001111010001011000001101101100001000001001011000110000121212121212221212211122211122221221121121221221211112211111121221221221111111111111111111111", "positions_angstrom": [[5.435, 0.122, 10.584], [2.33, 8.362, 10.603], [2.113, 4.688, 9.964], [6.349, 4.383, 5.657], [6.74, 9.143, 8.838], [2.855, 7.556, 11.881], [1.967, 4.888, 11.551], [1.7, 6.402, 12.066], [3.03, 7.819, 6.009], [0.044, 4.913, 8.387], [10.403, 0.096, 10.173], [5.073, 4.798, 10.133], [0.645, 1.138, 12.752], [7.144, 9.313, 13.97], [4.007, 0.908, 10.737], [4.617, 9.996, 6.178], [5.6, 1.878, 5.663], [1.66, 4.864, 8.444], [2.139, 3.711, 7.411], [0.907, 3.948, 12.283], [9.114, 6.048, 10.998], [8.363, 7.311, 10.394], [2.504, 9.236, 9.279], [7.954, 4.515, 5.921], [8.351, 8.677, 12.978], [3.749, 8.804, 8.358], [10.024, 2.492, 7.343], [2.183, 3.877, 5.79], [6.67, 2.886, 10.046], [4.959, 3.397, 7.736], [9.076, 7.473, 13.786], [8.082, 2.145, 10.312], [3.728, 3.622, 5.36], [8.817, 10.15, 6.057], [9.662, 0.844, 5.326], [1.021, 2.878, 5.195], [1.15, 9.013, 8.356], [5.847, 5.212, 12.877], [7.036, 6.783, 9.536], [2.187, 6.271, 7.848], [8.773, 1.716, 11.725], [4.815, 5.311, 11.668], [5.723, 0.973, 8.136], [9.4, 8.305, 9.602], [2.835, 0.225, 9.841], [6.803, 7.678, 8.208], [1.872, 5.429, 5.382], [10.202, 9.527, 8.84], [5.679, 7.827, 7.039], [3.774, 0.903, 12.349], [5.149, 3.364, 6.109], [10.038, 2.383, 5.715], [9.385, 9.998, 7.558], [8.171, 4.303, 7.536], [5.798, 0.552, 6.554], [4.13, 2.392, 10.098], [9.48, 3.697, 8.285], [8.848, 3.365, 5.175], [7.878, 0.727, 9.578], [4.233, 8.568, 6.844], [6.425, 0.097, 9.312], [9.208, 3.142, 9.744], [7.244, 10.468, 6.174], [8.555, 5.945, 5.404], [9.135, 7.288, 6.124], [3.442, 4.438, 12.16], [5.231, 3.362, 9.388], [8.223, 7.359, 7.483], [0.26, 7.228, 6.302], [1.817, 6.752, 6.337], [8.934, 8.699, 5.322], [10.019, 0.569, 11.736], [0.908, 1.274, 23.389], [4.678, 1.319, 19.721], [3.502, 3.024, 22.304], [7.749, 3.067, 18.495], [8.751, 6.524, 22.281], [4.579, 4.53, 17.641], [2.386, 4.772, 22.008], [10.428, 6.352, 17.44], [7.631, 4.774, 21.996], [9.936, 1.076, 19.547], [4.873, 3.028, 23.777], [7.315, 10.018, 23.814], [6.167, 1.272, 23.4], [9.136, 8.402, 17.974], [3.503, 6.525, 22.301], [7.525, 9.708, 18.163], [8.749, 10.023, 22.28], [2.06, 3.021, 23.825], [1.479, 2.986, 15.717], [3.628, 9.996, 20.097], [8.763, 9.941, 20.076], [6.168, 4.773, 23.397], [10.117, 3.023, 23.756], [0.912, 4.771, 23.391], [4.245, 6.823, 11.484], [7.747, 3.908, 14.32], [2.02, 4.904, 17.297], [4.912, 1.28, 21.819], [4.913, 8.274, 21.817], [7.316, 6.524, 23.812], [2.058, 6.524, 23.818], [6.093, 2.69, 19.525], [7.632, 8.273, 21.993], [10.16, 1.277, 21.799], [5.912, 10.25, 19.166], [7.913, 6.6, 16.294], [10.16, 8.278, 21.801], [8.341, 1.098, 18.123], [10.432, 5.642, 15.014], [6.169, 8.271, 23.396], [0.144, 4.408, 16.524], [7.316, 3.025, 23.814], [0.912, 8.275, 23.388], [9.034, 6.715, 20.126], [3.501, 10.027, 22.3], [4.872, 10.027, 23.772], [6.885, 5.006, 18.992], [2.057, 10.024, 23.821], [9.699, 7.486, 15.837], [4.16, 6.453, 20.028], [4.848, 8.298, 19.517], [3.666, 3.1, 20.169], [10.118, 6.525, 23.755], [4.872, 6.525, 23.777], [3.696, 1.559, 17.915], [4.985, 4.618, 19.634], [2.552, 0.49, 15.181], [1.994, 6.951, 17.546], [1.147, 8.356, 16.346], [8.248, 6.32, 18.32], [8.749, 3.024, 22.281], [3.248, 3.249, 16.86], [2.384, 1.276, 22.006], [10.16, 4.772, 21.803], [3.717, 8.151, 17.798], [2.387, 8.277, 22.008], [4.91, 4.778, 21.818], [9.118, 4.394, 17.854], [10.116, 10.029, 23.754], [7.631, 1.273, 22.002], [6.655, 9.816, 16.255], [10.247, 8.329, 19.773], [5.912, 4.951, 15.25], [0.518, 1.266, 17.799], [3.073, 8.423, 13.204], [2.461, 2.519, 13.499], [0.811, 10.1, 19.794], [9.417, 9.826, 12.615], [7.665, 8.167, 11.622], [4.169, 3.388, 15.139], [1.505, 7.588, 19.266], [7.132, 3.153, 16.441], [4.202, 9.923, 14.244], [7.559, 9.569, 15.283], [0.169, 0.819, 15.459], [6.643, 7.815, 18.722], [9.365, 5.073, 12.933], [9.398, 2.83, 15.62], [8.921, 9.525, 15.562], [8.093, 3.237, 15.456], [2.255, 10.164, 18.027], [8.978, 2.793, 20.081]]}, "structure_after_r2SCAN": {"cell_angstrom": [10.5, 10.5, 29.0], "elements": "O O O O O Si Si O O O O O O O Si O O Si O O O Si Si Si Si O O Si O O O Si O Si O O O O O O O Si O O O Si O Si O O Si Si O O Si O Si O O Si Si O O O Si O Si O O Si O Si Hf Hf Hf Hf Hf O O O O Hf O O Hf O Hf Hf Hf O O O O Hf O Hf O O O O O O O O O O O O O O O Hf Hf O Hf O Hf O O O Hf O Hf O O O O Hf O Hf O Hf Hf Hf O O O O O O O O O Hf La O O La O O O O O O La B La O La O O B La O", "tags": "11101111001111100001111010001011000001101101100001000001001011000110000121212121212221212211122211122221221121121221221211112211111121221221221111111111111111111111", "positions_angstrom": [[5.396, 0.124, 10.545], [2.462, 8.566, 10.671], [2.108, 4.783, 9.964], [6.349, 4.383, 5.657], [6.734, 9.118, 8.865], [2.968, 7.686, 11.923], [1.852, 5.085, 11.535], [1.73, 6.605, 12.044], [3.03, 7.819, 6.009], [0.044, 4.913, 8.387], [10.332, 0.064, 10.151], [5.01, 4.821, 10.102], [0.52, 0.974, 12.648], [6.985, 9.099, 13.745], [3.96, 0.908, 10.628], [4.617, 9.996, 6.178], [5.6, 1.878, 5.663], [1.66, 4.864, 8.444], [2.139, 3.711, 7.411], [0.723, 4.13, 12.128], [9.129, 5.934, 10.851], [8.395, 7.207, 10.274], [2.509, 9.283, 9.253], [7.954, 4.515, 5.921], [8.242, 8.482, 12.849], [3.749, 8.804, 8.358], [10.024, 2.492, 7.343], [2.183, 3.877, 5.79], [6.652, 2.909, 10.034], [4.959, 3.397, 7.736], [8.935, 7.209, 13.566], [8.038, 2.121, 10.257], [3.728, 3.622, 5.36], [8.817, 10.15, 6.057], [9.662, 0.844, 5.326], [1.021, 2.878, 5.195], [1.15, 9.013, 8.356], [5.829, 5.058, 12.784], [7.031, 6.694, 9.453], [2.187, 6.271, 7.848], [8.666, 1.63, 11.68], [4.75, 5.32, 11.645], [5.723, 0.973, 8.136], [9.432, 8.254, 9.549], [2.812, 0.333, 9.627], [6.803, 7.678, 8.208], [1.872, 5.429, 5.382], [10.202, 9.527, 8.84], [5.679, 7.827, 7.039], [3.623, 0.856, 12.196], [5.149, 3.364, 6.109], [10.038, 2.383, 5.715], [9.385, 9.998, 7.558], [8.171, 4.303, 7.536], [5.798, 0.552, 6.554], [4.113, 2.426, 10.089], [9.48, 3.697, 8.285], [8.848, 3.365, 5.175], [7.856, 0.726, 9.497], [4.233, 8.568, 6.844], [6.402, 0.076, 9.298], [9.196, 3.107, 9.738], [7.244, 10.468, 6.174], [8.555, 5.945, 5.404], [9.135, 7.288, 6.124], [3.319, 4.563, 12.168], [5.206, 3.392, 9.382], [8.223, 7.359, 7.483], [0.26, 7.228, 6.302], [1.817, 6.752, 6.337], [8.934, 8.699, 5.322], [9.863, 0.446, 11.683], [0.606, 0.425, 22.92], [4.459, 0.472, 19.285], [3.2, 2.176, 21.835], [7.467, 2.246, 18.087], [8.448, 5.675, 21.812], [4.181, 3.63, 17.185], [2.084, 3.924, 21.54], [10.14, 5.589, 17.134], [7.329, 3.926, 21.527], [9.755, 0.332, 19.093], [4.571, 2.18, 23.309], [7.013, 9.17, 23.345], [5.865, 0.424, 22.931], [8.814, 7.553, 17.587], [3.201, 5.677, 21.832], [7.31, 8.948, 17.839], [8.446, 9.175, 21.811], [1.757, 2.173, 23.356], [1.163, 2.447, 15.175], [3.35, 9.171, 19.625], [8.518, 9.137, 19.63], [5.865, 3.925, 22.929], [9.815, 2.175, 23.287], [0.61, 3.923, 22.922], [4.296, 6.866, 11.464], [7.368, 3.213, 13.97], [1.669, 4.033, 17.018], [4.61, 0.432, 21.35], [4.611, 7.426, 21.348], [7.014, 5.676, 23.343], [1.756, 5.676, 23.349], [5.838, 1.902, 19.164], [7.33, 7.425, 21.524], [9.857, 0.429, 21.33], [5.721, 9.41, 18.891], [7.629, 5.835, 15.859], [9.858, 7.429, 21.332], [8.187, 0.326, 17.702], [10.092, 5.054, 14.686], [5.867, 7.423, 22.927], [-0.192, 3.728, 16.155], [7.013, 2.176, 23.345], [0.609, 7.426, 22.92], [8.688, 5.883, 19.688], [3.198, 9.178, 21.832], [4.569, 9.178, 23.304], [6.48, 4.196, 18.404], [1.755, 9.176, 23.353], [9.444, 6.885, 15.605], [3.868, 5.606, 19.564], [4.577, 7.474, 19.114], [3.352, 2.224, 19.694], [9.816, 5.676, 23.286], [4.57, 5.677, 23.308], [3.635, 0.688, 17.45], [4.638, 3.753, 19.173], [2.318, 0.083, 15.261], [1.721, 6.062, 17.327], [0.863, 7.588, 16.15], [7.885, 5.526, 17.906], [8.447, 2.176, 21.812], [2.828, 2.287, 16.473], [2.082, 0.428, 21.537], [9.858, 3.924, 21.334], [3.405, 7.301, 17.444], [2.085, 7.429, 21.539], [4.608, 3.93, 21.349], [8.753, 3.627, 17.42], [9.814, 9.181, 23.286], [7.329, 0.425, 21.534], [6.269, 9.334, 15.984], [9.987, 7.452, 19.326], [5.636, 4.242, 15.14], [0.433, 0.791, 17.46], [3.283, 8.498, 13.254], [2.203, 2.495, 13.096], [0.507, 9.221, 19.15], [9.3, 9.712, 12.622], [7.639, 8.081, 11.437], [3.929, 2.427, 14.809], [1.223, 6.561, 19.068], [6.835, 2.256, 16.022], [4.296, 10.188, 14.276], [7.276, 9.146, 15.102], [-0.018, 0.272, 15.038], [6.342, 7.028, 18.248], [8.888, 4.745, 12.718], [9.105, 2.162, 15.179], [8.583, 8.985, 15.51], [7.777, 2.483, 15.041], [2.056, 9.363, 17.488], [8.706, 2.001, 19.642]]}, "run_times": ["melt and quench of 2 cells with the learned potential PET-MAD, 64 runs (164 atoms): 2,073 to 5,187 s each on 4 vCPUs (AMD EPYC, Intel Xeon).", "r²SCAN relaxation, 127 runs (164 atoms): 141 to 1,256 s each on 16 vCPUs (AMD EPYC, Intel Xeon).", "HSE06 single point, 4 runs (164 atoms): 614 to 1,033 s each on 16 vCPUs (Intel Xeon)."]}